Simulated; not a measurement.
{"film": "amorphous In–Ga–Zn oxide (In:Ga:Zn = 5:1:3)", "defect": "an oxygen vacancy", "method": "Plane-wave PAW DFT in VASP 6.6.1, with the potentials In_d, Ga_d_GW, Zn, O and H, at 450 eV, in a periodic amorphous cell of about 72 metal atoms, made self-consistent at the one k-point (¼, ¼, ¼). Each run begins with a rough one in PBEsol, which in a charged cell gives a BRMIX warning, as it starts from neutral atoms. Every run is a single point at a structure that r²SCAN relaxed in our DFT code, in a cell that a learned potential had quenched. A defect's structure is a minimum from a search about one site. It needn't be the lowest there, nor its charge the stable one. The cell has one defect for about 100 O, and a uniform background cancels any charge. Its O are matched to the perfect film's by the least movement, which also names any vacant site, and a distance from the defect is from the nearest of that site and its H. The O K edge is the absorption of X-rays by one O's 1s electron, in the dipole approximation, as the mean of three polarisations. The cell is made self-consistent, without spin, with a whole 1s electron or half of one taken from that O and from the cell, in the meta-GGA r²SCAN or LAK. With that density held, the empty levels are found at four special k-points. A line's energy is its level, plus the cost in total energy of the whole hole in the same functional, plus one constant for each method, which puts crystalline ZnO's highest peak at 537.6 eV, the median of seven published spectra, which span 1.1 eV. Lines are Gaussians, 1 eV wide at half height, and there are no vibrations or excitations of a second electron. Everything is for 528 to 548 eV. The edge is where the cross-section first reaches 0.25 Mb, the mean energy is weighted by it, and a peak is a maximum that stands out by 3% of the highest. An initial-state shift is the depth of r²SCAN's 1s level with no hole, less the mean in the perfect cell. For that, the levels of the half of the atoms that lie furthest from the defect are aligned with the perfect cell's. The O is the hydroxyl's, or at a vacancy the one within 4 Å whose level the vacancy changes most, up or down. It's compared with the O at the same site of the perfect film. A film's spectrum would be the mean over all its O. In, Ga and Zn count as bonded to O within 2.65, 2.35 and 2.5 Å, and to H within 2.45, 2.2 and 2.25, and H to O within 1.3.", "film's_making": "The film is modelled by 6 cubic, periodic and stoichiometric cells of 168 atoms, with no surface and no hydrogen of their own. A learned potential cooled each from a melt, at 10 K/ps from 1,900 to 700 K, at no pressure. 2 more of this film's cells were dropped for beginning to crystallise. r²SCAN relaxed the cells to zero pressure, though a cube keeps a shear stress of about 1 GPa, and aged them: it put a vacancy (neutral, and +2) or a proton at each O, or a hydride beside each metal atom, relaxed, undid that and relaxed again, and kept any form that was over 0.04 eV lower with no O–O or metal–metal bond. A wider search can still find lower ones. A sputtered or ALD film isn't made so, and its structure may differ.", "known_errors": "At three sites in r²SCAN with a whole hole, a 3×3×3 mesh in place of the four k-points changed the cross-section by 1% on average, and moved the edge and peaks by at most 0.1 eV, though a faint peak can come or go. No larger cell was tried, and no second code has repeated a spectrum.", "lab_check": "Six measured peaks of crystalline β-Ga₂O₃, In₂O₃ and Mg(OH)₂ were compared with our nearest ones. On the scale that we had fixed beforehand, from the highest peaks of ZnO and MgO, r²SCAN's with a whole hole were 1.0 eV off on average, or 30% of the peaks' spacing, which misses our bar of 15%. That matched different peaks of MgO, so after seeing the spectra we set the scale here on ZnO alone. On it the miss is 0.5 eV (15%) with a whole hole in either functional, which is no fresh test. Half a hole does as well on the oxides, but gives no separate first peak in the hydroxide. The heights weren't checked, and we found no measured spectrum of a film like these or of a defect.", "series": "O K edges: oxygen vacancies in amorphous In–Ga–Zn oxide (In:Ga:Zn = 5:1:3)", "cell": {"name": "cell 5, site 83", "atoms_with_no_defect": "In40 Ga8 Zn24 O96", "side_Å": 12.97, "film's_density_g/cm³": 6.31}, "charge": "0", "metals_about_the_vacant_site_in_the_perfect_film": "InGaZn", "atoms_within_4_Å_of_the_defect_or_described_below,_by_their_numbers_in_this_cell,_xyz_in_Å": "the vacant site: 0.00 0.00 0.00; Ga 47: -1.21 -0.71 -0.25; Zn 48: -0.30 1.40 0.64; In 10: 2.08 -0.09 -0.50; O 126: 1.58 1.91 0.23; O 158: -1.20 -2.17 0.92; O 136: -1.10 -1.60 -1.96; O 95: 1.77 -2.22 -0.50; O 98: 1.54 0.47 -2.44; O 160: -2.93 0.02 -0.47; O 91: 2.79 -0.39 1.48; O 150: -1.53 2.84 -0.05; O 99: -0.89 1.91 2.51; Zn 69: 0.03 -0.49 -3.31; O 121: -1.12 1.27 -2.97; Zn 63: 0.45 -2.86 -1.87; In 20: 0.63 -3.27 1.06; Zn 68: 2.51 1.65 2.02; In 17: -2.72 1.89 -1.57; In 30: 0.71 2.31 -2.77; O 149: 1.07 -2.36 2.92; Zn 61: 2.08 -0.80 3.23", "about_this_form": ["In r²SCAN this form's highest filled level lies 0.3 to 0.7 eV under the conduction edge. "], "O": "atom 160", "is": "the most changed O within 4 Å", "neighbours_(and_how_many_O_each_metal_has)": "Ga at 1.88 Å (3 O), In at 2.05 Å (5 O), In at 2.18 Å (6 O)", "from_the_defect_Å": 2.96, "in_the_perfect_film": "Ga at 1.83 Å (4 O), In at 2.07 Å (5 O), In at 2.18 Å (6 O)", "moved_from_there_Å": 0.05, "initial-state_shift_in_r²SCAN_eV": -0.18, "of_which_the_change_from_the_perfect_film_eV": -0.2, "absorption_in_the_perfect_film": {"cross-section_in_Mb_at_every_0.5_eV_from_528_eV": {"r²SCAN, whole hole": "0.00 0.00 0.00 0.00 0.00 0.01 0.05 0.11 0.20 0.33 0.54 0.81 1.08 1.16 0.96 0.74 0.77 0.93 1.02 0.92 0.74 0.69 0.67 0.62 0.56 0.48 0.42 0.37 0.30 0.26 0.26 0.28 0.27 0.26 0.24 0.23 0.23 0.25 0.26 0.30 0.34", "r²SCAN, half a hole": "0.00 0.00 0.00 0.00 0.01 0.04 0.08 0.12 0.20 0.33 0.49 0.67 0.92 1.06 0.93 0.80 0.86 1.04 1.22 1.24 1.10 0.94 0.87 0.86 0.77 0.67 0.59 0.47 0.38 0.35 0.36 0.35 0.32 0.30 0.28 0.27 0.27 0.27 0.30 0.33 0.37", "LAK, whole hole": "0.00 0.00 0.00 0.00 0.00 0.02 0.06 0.12 0.21 0.33 0.54 0.82 1.07 1.14 0.95 0.74 0.76 0.91 0.99 0.89 0.71 0.67 0.65 0.60 0.54 0.46 0.40 0.35 0.28 0.25 0.25 0.28 0.27 0.25 0.24 0.23 0.23 0.25 0.27 0.30 0.33"}, "peaks_in_eV_(and_Mb)": {"r²SCAN, whole hole": "534.4 (1.17), 537.0 (1.02)", "r²SCAN, half a hole": "534.5 (1.06), 537.3 (1.26)", "LAK, whole hole": "534.4 (1.14), 537.0 (0.99)"}, "edge_eV": {"r²SCAN, whole hole": 532.23, "r²SCAN, half a hole": 532.22, "LAK, whole hole": 532.21}, "mean_energy_eV": {"r²SCAN, whole hole": 538.1, "r²SCAN, half a hole": 538.43, "LAK, whole hole": 538.06}}, "absorption_with_the_defect": {"cross-section_in_Mb_at_every_0.5_eV_from_528_eV": {"r²SCAN, whole hole": "0.00 0.00 0.00 0.00 0.02 0.07 0.13 0.20 0.31 0.52 0.78 0.87 0.84 0.75 0.60 0.60 0.73 0.87 0.90 0.89 0.88 0.80 0.70 0.65 0.57 0.48 0.39 0.31 0.26 0.25 0.27 0.30 0.31 0.29 0.28 0.28 0.28 0.30 0.31 0.33 0.40", "r²SCAN, half a hole": "0.00 0.00 0.01 0.03 0.07 0.11 0.16 0.23 0.37 0.58 0.76 0.84 0.85 0.75 0.64 0.66 0.79 0.91 0.99 1.13 1.13 0.99 0.96 0.93 0.81 0.64 0.48 0.38 0.33 0.33 0.35 0.36 0.35 0.34 0.33 0.32 0.33 0.32 0.33 0.39 0.45", "LAK, whole hole": "0.00 0.00 0.00 0.01 0.03 0.08 0.14 0.21 0.32 0.54 0.78 0.84 0.82 0.75 0.61 0.59 0.71 0.85 0.87 0.86 0.86 0.77 0.67 0.63 0.55 0.46 0.37 0.29 0.25 0.24 0.27 0.30 0.30 0.28 0.28 0.27 0.28 0.30 0.31 0.33 0.40"}, "peaks_in_eV_(and_Mb)": {"r²SCAN, whole hole": "533.4 (0.87), 536.9 (0.90), 543.8 (0.31)", "r²SCAN, half a hole": "533.8 (0.86), 537.7 (1.16)", "LAK, whole hole": "533.4 (0.84), 536.9 (0.88), 543.7 (0.31)"}, "edge_eV": {"r²SCAN, whole hole": 531.77, "r²SCAN, half a hole": 531.61, "LAK, whole hole": 531.73}, "mean_energy_eV": {"r²SCAN, whole hole": 538.2, "r²SCAN, half a hole": 538.36, "LAK, whole hole": 538.17}}, "change_from_the_perfect_film_eV": {"edge": {"r²SCAN, whole hole": -0.46, "r²SCAN, half a hole": -0.61, "LAK, whole hole": -0.48}, "mean energy": {"r²SCAN, whole hole": 0.11, "r²SCAN, half a hole": -0.06, "LAK, whole hole": 0.1}}, "run_times": ["r²SCAN ground state, with core levels and field gradients, in VASP, 2 runs (167 to 168 atoms): 714 to 848 s each on 16 vCPUs (AMD EPYC, Intel Xeon).", "r²SCAN single point with a core hole, and its absorption at that density, in VASP, 2 runs (167 to 168 atoms): 1,368 to 3,327 s each on 16 vCPUs (AMD EPYC).", "r²SCAN single point with half a core hole, and its absorption at that density, in VASP, 2 runs (167 to 168 atoms): 1,642 to 1,709 s each on 16 vCPUs (AMD EPYC, Intel Xeon).", "LAK single point with a core hole, and its absorption at that density, in VASP, 2 runs (167 to 168 atoms): 1,825 to 2,033 s each on 16 vCPUs (AMD EPYC, Intel Xeon).", "LAK ground state, with core levels and field gradients, in VASP, 2 runs (167 to 168 atoms): 760 to 987 s each on 16 vCPUs (AMD EPYC)."]}